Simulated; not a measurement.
{"formula": "BaCdZn2F8", "space_group": "P-1", "property": "effective masses", "method": {"name": "r²SCAN without spin–orbit coupling or phonons, as the bare bands' conductivity masses, averaged over each edge's carriers at 300 K", "program": "The DFT code and BoltzTraP2 26.3.1", "known_error": "We have no test on bands as narrow as its holes', whose masses depend strongly on the functional, and whose real carriers often hop as small polarons, while in our tests the electrons' masses of 12 semiconductors were 8% off HSE06's."}, "notes": ["A carrier's mass is the harmonic mean over directions.", "The distance to the next band is the least at one k-point, among the states within 0.1 eV of the edge.", "Coordinates of k are in the reciprocal axes of the conventional cell.", "The remaining notes are on the crystal's structure and ground state.", "The gap of a halide in r²SCAN is typically 25 to 35% too narrow, by our tests."], "structure": {"cell": {"a": 4.134, "b": 5.243, "c": 8.276, "alpha": 95.45, "beta": 90.24, "gamma": 98.56}, "sites": [["Ba", "1a", 0, 0, 0], ["Cd", "1b", 0, 0, 0.5], ["Zn", "2i", 0.4324, 0.5541, 0.6888], ["F", "2i", 0.0846, 0.2846, 0.3089], ["F", "2i", 0.1384, 0.2451, 0.7356], ["F", "2i", 0.4183, 0.7357, 0.4886], ["F", "2i", 0.4402, 0.7226, 0.9081]], "relaxed_in": "r²SCAN", "starting_structure": "a calculated one from the Alexandria database"}, "values": {"electron_mass_mₑ": 0.57, "electron_masses_by_direction_mₑ": {"at 13° from the normal to the ac plane": 0.52, "at 5° from a": 0.55, "at 7° from the normal to the ab plane": 0.68}, "electron_density_of_states_mass_mₑ": 0.57, "effective_density_of_conduction_states_at_300_K_per_cm3": 1.1e+19, "conduction_bottom_at": "Γ", "distance_to_the_next_conduction_band_eV": 2.7, "hole_mass_mₑ": 8.5, "hole_masses_by_direction_mₑ": {"at 30° from a": 4.5, "at 26° from the normal to the ac plane": 10, "along [1−11]": 37}, "hole_density_of_states_mass_mₑ": 9.2, "effective_density_of_valence_states_at_300_K_per_cm3": 7e+20, "valence_top_at": "zone-boundary point k = (0.5, 0, −0.5)", "distance_to_the_next_valence_band_eV": 0.01}, "ground_state": {"method": "r²SCAN", "program": "dft", "energy_above_hull_meV_per_atom": 83, "magnetic_order": "none"}, "run_times": {"this_property": ["r²SCAN single point with band energies, 5 runs (12 atoms, 60 k-points): from 11 s (bands at 320 k-points) to 16 s (bands at 298 k-points) on 16 vCPUs (Intel Xeon), summing to 65 s.", "BoltzTraP2, band interpolation and Boltzmann transport (12 atoms, 4 bands, 680 irreducible k-points): 10 s on 4 vCPUs (AMD EPYC).", "Together these used 18 vCPU-minutes."]}}